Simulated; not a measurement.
{"material": "I4/mmm In(101) on I-42d ZnSnP₂(101)", "family": "metals on semiconductors and insulators", "design": {"substrate": "ZnSnP2", "film": "In", "fit": 1}, "method": "One abrupt interface between two stoichiometric slabs in vacuum, at 0 K, with the film strained to the substrate. Indices are on the axes of each space group's standard setting. Each crystal was relaxed beforehand in r²SCAN+rVV10 in VASP. The learned potential PET-MAD ranked its faces and endings, and with D3 chose the arrangement, and but for magnetic metals and some other magnets set the film's thinning and inner displacements and each slab's far face, which DFT holds as they are. r²SCAN+rVV10 in our DFT code (PAW, 480 eV, dipole correction) relaxed up to 6 Å on each side of the interface, and the same atoms of each slab alone, for up to three pairs of endings. The values are those of the pair with the highest work of separation less the cost of its two cuts, which is the potential's less what the bare slabs gain in DFT. Band edges are those of the unstrained bulk crystals in HSE06, plus any spin–orbit shift from r²SCAN in VASP, lined up by the atoms' potentials in each slab's middle, and followed to the interface along any field there.", "check_against_measurements": {"summary": "The barriers were compared with published measurements on 249 pairs, whatever face was measured and with a pair's two barriers related by its measured gap, and were 0.45 eV off for electrons and 0.53 for holes (root mean square), with the largest misses on wide gaps. Their differences between two substrates under one metal beat predicting none, though for electrons only narrowly without the gaps of over 5 eV, but those between two metals on one substrate didn't: they were 0.44 eV off against 0.38, though 70% of those measured at 0.2 eV or more had the right sign. The works were compared with those of 62 pairs, mostly from liquid drops on ceramics or glass and then raised by 28% (the median by which the solid metals' calculated surface energies exceed their liquids' measured surface tensions), and were 0.76 J/m² too high on average, most of all on nitrides, SiC and diamond, and their differences were worse than predicting none (1.04 against 0.54 J/m²). The dipole is unchecked. Where two metals' barriers were calculated to differ by 0.65 eV or more, the measured difference was typically a third of that, so a ranking of metals is the calculation's, and may not hold in real contacts. The 25 electron barriers that were calculated at 0.6 eV or less, with 1.5 eV or more for holes, were 0.5 eV too low on average. About a fifth of the library was added after this comparison: most of its magnets, ordered alloys and semimetals, every crystal of over 24 atoms, and those with Pr, Nd or a noble gas. Eleven electron barriers with those metals, seven of them Cr's, were then 0.77 eV off, or 0.43 without Cr on BN, which was 2.2 eV too low. Three more were stopped unfinished.", "properties": {"electron barrier": {"bar": "missed, with an error in a change of substrate of 0.63 eV, against a bar of 0.40 and 1.31 for predicting no change", "least_change_taken_as_resolved": "0.65 eV"}, "hole barrier": {"bar": "missed, with an error in a change of substrate of 0.80 eV, against a bar of 0.40 and 1.71 for predicting no change", "least_change_taken_as_resolved": "0.8 eV"}}, "failed": {"a barrier's change between two metals on one substrate": "an error of 0.44 eV, against a bar of 0.40 and 0.38 for predicting no change", "work of separation": "an error in a change of 1.04 J/m², against a bar of 0.45 and 0.54 for predicting no change"}}, "warnings": ["Nothing tests how far the two crystals would react in time, or whether this interface could be grown. Other faces, endings or oxygen contents can give very different values."], "caution": "Some of these results are doubtful; see the notes after them.", "substrate": {"formula": "ZnSnP2", "space_group": "I-42d", "face": "(101)", "cells_in_the_ending": 2, "outer_planes_before_relaxing": "P, Zn₂ at 0.6 Å, P₂ at 1.1 Å, Sn₂ at 1.9 Å", "on_the_relaxed_bare_face": "each element's outermost atom lies at a depth of 0.0 Å for P, 0.8 Å for Zn and 1.4 Å for Sn", "hse06_gap_eV": 1.72, "r2scan_rvv10_gap_without_spin_orbit_coupling_eV": 1.29, "spin_orbit_coupling_included": true, "bare_ionisation_energy_eV": 5.23, "bare_electron_affinity_eV": 3.51}, "film": {"formula": "In", "space_group": "I4/mmm", "face": "(101)", "cells_in_the_ending": 1, "outer_planes_before_relaxing": "In, In at 2.7 Å", "note": "The lattice lengths are the unstrained crystal's, and the bare levels the strained film's.", "bare_work_function_eV": 3.95}, "fit": "8 cells of In(101) on 2 of ZnSnP₂(101), with [10-1] along [010], in 71.0 Å² and 120 atoms; the film is strained by −2.3% and −4.7% in the plane and +5.5% along its normal", "values": {"electron_barrier_eV": 0.9, "hole_barrier_eV": 0.82, "work_of_separation_J_per_m2": 1.02, "shortest_distance_across_A": 2.59, "interface_dipole_eV": -0.46}, "standard_errors": {"work_of_separation_J_per_m2": 0.06, "electron_barrier_eV": 0.03, "hole_barrier_eV": 0.03, "interface_dipole_eV": 0.17, "shortest_distance_across_A": 0.01}, "definitions": {"electron_barrier_eV": "The substrate's conduction edge less the Fermi level.", "hole_barrier_eV": "The Fermi level less the substrate's valence edge.", "work_of_separation_J_per_m2": "The energy to part the interface into two relaxed slabs, with the film still strained.", "shortest_distance_across_A": "The shortest distance between an atom of the substrate and one of the film.", "interface_dipole_eV": "How far joining raises the film's levels against the substrate's, from where a common vacuum level puts them.", "standard_errors": "Rough allowances for tied endings, a field in a slab, charge in r²SCAN's bands or a semimetal's gap on the k-mesh. They aren't statistical, and leave out the method's own error."}, "search": ["the learned potential PET-MAD, with D3's dispersion, relaxed 32 placings of 2 pairs of endings, and has a work of separation of 1.07 J/m² for this one", "ZnSnP₂(101) is made neutral by a partly filled outer plane, and ends, before relaxing and in 2 cells of its face, in P, Zn₂ at 0.6 Å, P₂ at 1.1 Å, Sn₂ at 1.9 Å"], "other_endings": ["in the same DFT with ZnSnP₂ ending in Zn, P at 0.6 Å, Zn at 1.3 Å, P₂ at 1.8 Å, which ranks 0.02 J/m² behind: electron barrier 0.97 eV, hole barrier 0.75 eV, dipole −0.81 eV and work of separation 0.90 J/m², with a bare ionisation energy of 5.51 eV for ZnSnP₂ and In–P nearest across (its joined cell's furthest atom, of In, moved 2.59 Å; less sure, for a rearranged joined cell and the start of a reaction or of mixing)", "another pair of endings ties with the first, in this ranking or in the potential's alone, so its values could have come first"], "bonding": "shortest distance across 2.59 Å (In–P, the film's atom first); contacts within 1.17 times their covalent radii and 0.7 Å of both atoms' shortest: In–P 5.6 per nm² at 2.59–2.65 Å, In–Zn 4.2 per nm² at 2.81–2.99 Å, In–Sn 1.4 per nm² at 2.92 Å", "structure": {"cell_A": [[5.631, 0.0, 0.0], [0.0, 12.612, 0.0], [0.0, 0.0, 51.2]], "symbols": "P Zn Zn P P Sn Sn P P Sn Sn P P Zn Zn P P Zn Zn P P Sn Sn P P Sn Sn P P Zn Zn P P Zn Zn P P Sn Sn P P Sn Sn P P Zn Zn P P Zn Zn P P Sn Sn P P Sn Sn P P Zn Zn P P Zn Zn P P Sn Sn P P Sn Sn P P Zn Zn P In In In In In In In In In In In In In In In In In In In In In In In In In In In In In In In In In In In In In In In In", "substrate_atoms": 80, "positions_from_the_learned_potential_A": [[3.44, 7.5, 6.58], [2.98, 9.81, 7.39], [0.9, 3.57, 7.55], [4.14, 11.94, 7.33], [1.86, 6.05, 7.44], [2.65, 1.42, 8.02], [5.45, 7.52, 8.23], [1.25, 9.51, 8.89], [4.49, 3.18, 8.81], [5.48, 11.52, 9.43], [2.96, 5.09, 9.57], [1.45, 0.72, 10.2], [4.22, 7.07, 10.36], [0.04, 2.51, 10.77], [2.73, 8.91, 10.72], [4.07, 10.76, 11.39], [1.3, 4.44, 11.37], [2.82, 0.03, 12.02], [0.0, 6.34, 12.02], [4.22, 1.87, 12.54], [1.41, 8.17, 12.54], [2.82, 3.81, 13.28], [0.0, 10.12, 13.28], [1.53, 12.01, 13.91], [4.35, 5.7, 13.91], [0.0, 1.29, 14.54], [2.82, 7.59, 14.54], [1.41, 3.23, 15.28], [4.22, 9.54, 15.28], [0.0, 5.07, 15.8], [2.82, 11.38, 15.8], [4.1, 0.65, 16.43], [1.28, 6.96, 16.43], [2.82, 2.55, 17.06], [0.0, 8.85, 17.06], [4.22, 4.38, 17.58], [1.41, 10.69, 17.58], [2.82, 6.33, 18.32], [0.0, 0.02, 18.32], [1.53, 1.91, 18.95], [4.35, 8.22, 18.95], [0.0, 3.8, 19.58], [2.82, 10.11, 19.58], [1.41, 5.75, 20.32], [4.22, 12.05, 20.32], [0.0, 7.58, 20.84], [2.82, 1.28, 20.84], [4.1, 3.17, 21.47], [1.28, 9.47, 21.47], [2.82, 5.06, 22.1], [0.0, 11.37, 22.1], [4.22, 6.9, 22.62], [1.41, 0.59, 22.62], [2.82, 8.84, 23.36], [0.0, 2.54, 23.36], [1.53, 4.43, 23.99], [4.35, 10.73, 23.99], [0.0, 6.32, 24.62], [2.82, 0.01, 24.62], [1.41, 8.26, 25.36], [4.22, 1.96, 25.36], [0.01, 10.1, 25.87], [2.82, 3.8, 25.86], [4.08, 5.7, 26.51], [1.28, 11.99, 26.51], [2.81, 7.6, 27.15], [5.62, 1.26, 27.13], [4.25, 9.4, 27.65], [1.38, 3.12, 27.61], [2.84, 11.33, 28.37], [0.02, 5.08, 28.37], [1.5, 6.99, 29.07], [4.32, 0.65, 29.02], [5.42, 8.75, 29.81], [2.76, 2.55, 29.61], [1.38, 10.7, 30.31], [4.18, 4.53, 30.35], [0.11, 12.61, 30.74], [2.62, 6.2, 31.0], [1.43, 1.74, 31.56], [1.63, 3.03, 44.62], [2.6, 4.6, 41.82], [0.75, 4.61, 39.01], [1.9, 2.89, 36.01], [3.3, 1.5, 33.36], [4.45, 4.61, 44.62], [5.42, 6.18, 41.82], [3.57, 6.19, 39.01], [4.68, 4.46, 36.41], [5.28, 3.42, 32.45], [1.63, 6.18, 44.62], [2.6, 7.76, 41.82], [0.75, 7.77, 39.01], [1.83, 6.15, 36.19], [2.21, 4.62, 33.44], [4.45, 7.76, 44.62], [5.42, 9.33, 41.82], [3.57, 9.34, 39.01], [4.59, 7.81, 36.34], [4.94, 6.03, 33.88], [1.63, 9.34, 44.62], [2.6, 10.91, 41.82], [0.75, 10.92, 39.01], [1.77, 9.3, 36.1], [1.86, 7.64, 33.27], [4.45, 10.91, 44.62], [5.42, 12.49, 41.82], [3.57, 12.49, 39.01], [4.59, 10.89, 36.26], [4.64, 8.7, 32.59], [1.63, 12.49, 44.62], [2.6, 1.45, 41.82], [0.75, 1.46, 39.01], [1.83, 12.35, 35.49], [2.14, 10.61, 32.84], [4.45, 1.45, 44.62], [5.42, 3.03, 41.82], [3.57, 3.04, 39.01], [4.78, 1.37, 36.25], [4.94, 11.62, 33.34]], "relaxed_positions_A": [[3.44, 7.5, 6.58], [2.98, 9.81, 7.39], [0.9, 3.57, 7.55], [4.14, 11.94, 7.33], [1.86, 6.05, 7.44], [2.65, 1.42, 8.02], [5.45, 7.52, 8.23], [1.25, 9.51, 8.89], [4.49, 3.18, 8.81], [5.48, 11.52, 9.43], [2.96, 5.09, 9.57], [1.45, 0.72, 10.2], [4.22, 7.07, 10.36], [0.04, 2.51, 10.77], [2.73, 8.91, 10.72], [4.07, 10.76, 11.39], [1.3, 4.44, 11.37], [2.82, 0.03, 12.02], [0.0, 6.34, 12.02], [4.22, 1.87, 12.54], [1.41, 8.17, 12.54], [2.82, 3.81, 13.28], [0.0, 10.12, 13.28], [1.53, 12.01, 13.91], [4.35, 5.7, 13.91], [0.0, 1.29, 14.54], [2.82, 7.59, 14.54], [1.41, 3.23, 15.28], [4.22, 9.54, 15.28], [0.0, 5.07, 15.8], [2.82, 11.38, 15.8], [4.1, 0.65, 16.43], [1.28, 6.96, 16.43], [2.82, 2.55, 17.06], [0.0, 8.85, 17.06], [4.22, 4.38, 17.58], [1.41, 10.69, 17.58], [2.82, 6.33, 18.32], [0.0, 0.02, 18.32], [1.53, 1.91, 18.95], [4.35, 8.22, 18.95], [0.0, 3.8, 19.58], [2.82, 10.11, 19.58], [1.41, 5.75, 20.32], [4.22, 12.05, 20.32], [0.0, 7.58, 20.84], [2.82, 1.28, 20.84], [4.1, 3.17, 21.47], [1.28, 9.47, 21.47], [2.82, 5.06, 22.1], [0.0, 11.37, 22.1], [4.22, 6.9, 22.62], [1.41, 0.59, 22.62], [2.82, 8.84, 23.36], [0.0, 2.54, 23.36], [1.53, 4.43, 23.99], [4.35, 10.73, 23.99], [0.0, 6.32, 24.62], [2.82, 0.01, 24.62], [1.41, 8.26, 25.36], [4.22, 1.96, 25.36], [0.01, 10.09, 25.87], [2.83, 3.8, 25.87], [4.09, 5.7, 26.51], [1.29, 11.98, 26.5], [2.81, 7.59, 27.16], [5.63, 1.25, 27.13], [4.26, 9.38, 27.65], [1.39, 3.1, 27.62], [2.84, 11.31, 28.37], [0.03, 5.07, 28.37], [1.51, 6.97, 29.08], [4.33, 0.64, 29.01], [5.43, 8.73, 29.82], [2.78, 2.53, 29.63], [1.39, 10.67, 30.3], [4.2, 4.51, 30.36], [0.13, 12.58, 30.72], [2.63, 6.18, 30.99], [1.46, 1.69, 31.58], [1.66, 3.02, 44.69], [2.63, 4.6, 41.9], [0.78, 4.6, 39.08], [1.81, 2.87, 36.09], [3.36, 1.59, 33.39], [4.48, 4.6, 44.69], [5.45, 6.17, 41.9], [3.59, 6.18, 39.08], [4.61, 4.48, 36.44], [5.39, 3.44, 32.44], [1.66, 6.17, 44.69], [2.63, 7.75, 41.9], [0.78, 7.76, 39.08], [1.79, 6.23, 36.22], [2.29, 4.63, 33.53], [4.48, 7.75, 44.69], [5.45, 9.32, 41.9], [3.59, 9.33, 39.08], [4.54, 7.83, 36.39], [5.0, 6.06, 33.87], [1.66, 9.33, 44.69], [2.63, 10.9, 41.9], [0.78, 10.91, 39.08], [1.72, 9.36, 36.21], [1.93, 7.64, 33.28], [4.48, 10.9, 44.69], [5.45, 12.48, 41.9], [3.59, 12.49, 39.08], [4.55, 10.89, 36.25], [4.68, 8.74, 32.64], [1.66, 12.48, 44.69], [2.63, 1.44, 41.9], [0.78, 1.45, 39.08], [1.79, 12.36, 35.51], [2.12, 10.62, 32.86], [4.48, 1.44, 44.69], [5.45, 3.02, 41.9], [3.59, 3.03, 39.08], [4.68, 1.35, 36.28], [4.92, 11.67, 33.34]], "largest_force_eV_per_A": 0.018}, "notes_on_the_results": {"known_limit": "Against measurements of liquid metals on crystals with a gap, this method's works of separation did worse than predicting no change. They are those of ideal, clean faces, and can be many times the measured ones, above all on diamond, SiC and nitrides. Our DFT code often warns that a k-mesh, which is shifted off Γ, lacks the crystal's symmetry. For 107 bulk crystals with that warning, the HSE06 gaps were within 0.1 eV of VASP's. Its effect on the slabs is untested. ", "warnings": ["ZnSnP₂'s bare levels, and so the dipole, are those of its partly filled plane, and may be far from a real surface's. So may the line-up, where the crystals hardly bond.", "The joined cell has rearranged, moving an atom of In in In by 1.3 Å, and another search could end elsewhere.", "The crystals have begun to react or mix, and the values include that. These atoms have lost at least half of their shortest bonds to their own crystal, and are bonded to the other: 1 In of In (from In to P).", "The calculated cell of In differs in shape from its measured one by over 5%, so the fit and the strains may not be the real crystal's."]}, "run_times": ["structure search with the learned potential PET-MAD and D3 (120 atoms): 338 s on 16 vCPUs (Intel Xeon).", "r²SCAN+rVV10 potentials and edges of a bulk crystal in our DFT code (8 atoms): 7 s on 16 vCPUs (AMD EPYC).", "HSE06 band edges of a bulk crystal in our DFT code (8 atoms): 9 s on 16 vCPUs (AMD EPYC).", "r²SCAN+rVV10 relaxation of a slab in our DFT code, 5 runs (40 to 120 atoms): 58 to 273 s each on 16 vCPUs (AMD EPYC, Intel Xeon).", "r²SCAN+rVV10 single point of a slab in our DFT code, 2 runs (120 atoms): 151 to 175 s each on 60 vCPUs (AMD EPYC).", "r²SCAN+rVV10 single point of a slab in our DFT code, 3 runs (40 to 80 atoms): 30 to 233 s each on 16 vCPUs (AMD EPYC)."]}